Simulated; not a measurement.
{"formula": "La3Nb8O24", "space_group": "C2/m", "property": "surface energy and work function", "of": {"face": "(1 0 0)", "terminations": ["half a plane of O, with O at 0.74 Å beneath it as cut", "half a plane of O, with Nb2O2 at 0.83 Å beneath it as cut"]}, "method": {"name": "r²SCAN on a slab", "program": "dft", "known_error": "In our r²SCAN tests, work functions were 0.2 eV too low on average and up to 0.7 (37 faces of 16 crystals), and five elements' mean surface energies within 21% of measurement; compounds' are untested."}, "notes": ["The surface stress is rough: in our test on one face of a metal, it went from 0.8 to 1.9 N/m with the mesh and the thickness.", "The cut leaves half of one plane on each side, and a face that ends in a whole plane can have very different values.", "The cut breaks 8.6 La–O (2.57 to 2.92 Å) and 8.6 Nb–O (1.95 to 2.09 Å) bonds per nm², for the two new faces together.", "The slab's two sides differ, so its energy and stress are their means, and any pair of numbers is in the order of the terminations.", "The slab is bare and stoichiometric. A learned potential (PET-OMat) chose its cut and starting positions, from which r²SCAN relaxed it, with its middle held. A reconstruction may have been missed, and no other thickness was tried."], "caution": "Some of these results are doubtful; see the notes after them.", "structure": {"cell": {"a": 15.712, "b": 7.836, "c": 8.886, "beta": 116.19}, "sites": [["La", "2a", 0, 0, 0], ["La", "4i", 0.2478, 0, -0.0004], ["Nb", "8j", 0.0581, 0.2539, 0.7392], ["Nb", "8j", 0.1882, 0.2529, 0.2607], ["O", "4f", 0.25, 0.25, 0.5], ["O", "4h", 0, 0.2662, 0.5], ["O", "4i", 0.0658, 0, 0.7561], ["O", "4i", 0.1862, 0, 0.2387], ["O", "4i", 0.315, 0, 0.7775], ["O", "4i", 0.4245, 0, 0.2172], ["O", "8j", 0.0579, 0.2398, 0.232], ["O", "8j", 0.1279, 0.2232, -0.0002], ["O", "8j", 0.1943, 0.2498, 0.7769]], "relaxed_in": "r²SCAN", "starting_structure": "a calculated one from the Materials Project", "slab": {"atoms": 70, "thickness_A": 14.1, "surface_cell": {"a": 7.84, "b": 8.89, "gamma": 90.0}}}, "values": {"mean_surface_energy_J_per_m2": 1.04, "work_function_eV": [4.76, 3.51], "mean_tensile_surface_stress_averaged_over_directions_N_per_m": 0.5, "outer_atoms_move_out_from_slab_middle_A": [{"O": 0.02}, {"O": 0.1}]}, "ground_state": {"method": "r²SCAN", "program": "dft", "energy_above_hull_meV_per_atom": 12, "magnetic_order": "none"}, "notes_on_the_results": {"notes": ["Relaxing moves O atoms by up to 1.7 Å, so the values are of a face that has rearranged, and may no longer end as it was cut.", "Another cut of this face gives 1.11 J/m², as the mean of its two sides.", "Another cut of this face, which the learned potential puts about as low or lower, wasn't calculated to the end or failed a check.", "The remaining notes are on the crystal's structure and ground state.", "The ground state's Fermi level lies about 0.5 eV above a gap of about 2.3 eV, with 1 electron between them for every 35 atoms. A functional without exact exchange, or a high symmetry, can spread out a carrier that the real crystal traps."]}, "run_times": {"this_property": ["The learned potential PET-OMat, first guess at the structure, which DFT may not use (35 atoms): 10 s on 4 vCPUs (AMD EPYC).", "The learned potential PET-OMat, screening and relaxations of candidate slabs, 5 runs: from 1.9 min (at most 112 atoms, 1 face) to 14 min (at most 112 atoms, 12 faces) on 16 vCPUs, summing to 27 min.", "r²SCAN relaxation in a fixed cell, 6 runs (70 atoms, cell with vacuum): from 2.8 min (20 k-points, 10 steps) to 7.6 min (25 k-points, 14 steps) on 16 vCPUs, summing to 26 min.", "r²SCAN relaxation in a fixed cell, 2 runs (70 atoms, 25 k-points, cell with vacuum): 6 s (6 steps) and 12 s (11 steps) on one H100 GPU.", "r²SCAN single point, 8 runs: from 61 s (35 atoms, 420 k-points) to 4.9 min (70 atoms, 49 k-points, cell with vacuum) on 16 vCPUs, summing to 23 min.", "r²SCAN single point, 4 runs: from 4 s (35 atoms, 441 k-points) to 8 s (70 atoms, 49 k-points, cell with vacuum) on one H100 GPU, summing to 24 s.", "Together these used 20 vCPU-hours and 43 s of an H100.", "These runs were for 8 cuts of its faces together."]}}